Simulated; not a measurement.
{"formula": "Na3MoO4Cl", "space_group": "P4/nmm", "property": "relaxed structure and ground state", "method": {"name": "LDA", "program": "dft", "in_general": "The crystal is relaxed with density functional theory in a plane-wave PAW code, using LDA, the local density approximation, with spin. DFT starts from a learned potential's guess (PET-MAD or PET-OMat) where that lies near the starting structure, and from the starting structure too where the guess goes far. A few collinear magnetic orders are tried wherever a moment survives, and the relaxation keeps the starting symmetry unless such an order lowers it. All this is at 0 K, for perfectly ordered crystals, without zero-point energy, spin–orbit coupling, a Hubbard U or long-range dispersion forces.", "caveats": ["Its PAW files were made for PBE, and in tests two programs' LDA formation energies typically differed by 0.01 eV per atom, and by 0.02 in oxides."]}, "structure": {"origin_choice": 2, "cell": {"a": 7.313, "c": 5.189}, "sites": [["Na", "2c", 0.25, 0.25, 0.3537], ["Na", "4d", 0, 0, 0], ["Mo", "2b", 0.75, 0.25, 0.5], ["O", "8i", 0.25, 0.5577, 0.2949], ["Cl", "2c", 0.25, 0.25, 0.8389]], "relaxed_in": "LDA", "starting_structure": "a measured one from the Crystallography Open Database", "before_relaxation": {"space_group": "P4/nmm", "origin_choice": 2, "cell": {"a": 7.494, "c": 5.341}, "sites": [["Na", "2c", 0.25, 0.25, 0.3642], ["Na", "4d", 0, 0, 0], ["Mo", "2b", 0.75, 0.25, 0.5], ["O", "8i", 0.25, 0.5616, 0.3025], ["Cl", "2c", 0.25, 0.25, 0.8478]]}}, "values": {"volume_Å3_per_atom": 15.42, "density_g_per_cm3": 3.16, "formation_energy_eV_per_atom": -2.21, "band_gap_eV": 4.35, "least_direct_gap_eV": 4.4, "magnetic_order": "none"}, "measured": ["Measured at an unlisted temperature: a = 7.494 Å and c = 5.341 Å (Han et al., Journal of Solid State Chemistry, 2016; COD 1561543). The relaxed volume is 7.5% smaller. In the measured cell, the relaxed fractional coordinates put every atom within 0.06 Å of its measured place."], "notes_on_the_results": {"notes": ["Relaxed Na₃MoO₄Cl: space group P4/nmm, 18 atoms in the primitive cell, 15.42 Å³ per atom, 3.16 g/cm³", "Neighbours: Na1 has 4 O at 2.27 Å and 2 Cl at 2.52 and 2.67 Å [NaO₄Cl₂ octahedron, angles 82 to 98°]. Na2 has 4 O at 2.42 Å and 2 Cl at 2.72 Å [NaO₄Cl₂ octahedron, angles 79 to 101°]. Mo has 4 O at 1.76 Å [MoO₄ tetrahedron]. O has 1 Mo at 1.76 Å and 3 Na (1 at 2.27 and 2 at 2.42 Å). Cl has 6 Na (1 at 2.52, 1 at 2.67 and 4 at 2.72 Å). The shortest Na–Na distance is 3.17 Å and Na–Mo 3.66 Å.", "Formation energy: −2.210 eV per atom, from bcc Na (space group Im-3m), bcc Mo (space group Im-3m), O₂ molecules and Cl₂ molecules.", "Magnetism: no moments survive from a start with parallel spins.", "Band gap (LDA): 4.35 eV, indirect, from a point near k = (0.41, 0, 0.5) to Γ. The least direct gap is 4.40 eV, at Γ. Here k is in the reciprocal axes of the conventional cell."]}, "run_times": {"this_calculation": ["LDA single point, 2 runs (18 atoms): 7 s (45 k-points, spin-polarised) and 7 s (175 k-points) on 4 vCPUs (AMD EPYC).", "LDA relaxation (18 atoms, 45 k-points, 6 steps): 8 s on 4 vCPUs (AMD EPYC).", "LDA single point with band energies, 3 runs (18 atoms, 48 k-points): from 6 s (bands at 14 k-points) to 9 s (bands at 44 k-points) on 4 vCPUs (AMD EPYC), summing to 22 s.", "Together these used 2.9 vCPU-minutes."]}}